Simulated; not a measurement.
{"formula": "Y2Ti2O7", "space_group": "Fd-3m", "property": "relaxed structure and ground state", "method": {"name": "vdW-DF3-opt2", "program": "VASP 6.6.1", "in_general": "The crystal is relaxed with density functional theory in VASP, a plane-wave PAW code, using vdW-DF3-opt2, a nonlocal van der Waals functional, with spin. DFT starts from a learned potential's guess (PET-MAD or PET-OMat) where that lies near the starting structure, and from the starting structure too where the guess goes far. A few collinear magnetic orders are tried wherever a moment survives, and the relaxation keeps the starting symmetry unless such an order lowers it. All this is at 0 K, for perfectly ordered crystals, without zero-point energy, spin–orbit coupling or a Hubbard U. VASP gives the energies, forces and stresses, and our own optimiser moves the atoms and the cell, with the stress corrected for the finite cutoff."}, "values": {"volume_Å3_per_atom": 11.68, "density_g_per_cm3": 4.98, "formation_energy_eV_per_atom": -3.583, "band_gap_eV": 2.84, "least_direct_gap_eV": 2.85, "magnetic_order": "none"}, "structure": {"origin_choice": 2, "cell": {"a": 10.093}, "sites": [["Y", "16c", 0, 0, 0], ["Ti", "16d", 0.5, 0.5, 0.5], ["O", "8a", 0.125, 0.125, 0.125], ["O", "48f", 0.4199, 0.125, 0.125]], "relaxed_in": "vdW-DF3-opt2", "starting_structure": "a measured one from the Crystallography Open Database", "before_relaxation": {"space_group": "Fd-3m", "origin_choice": 2, "cell": {"a": 10.099}, "sites": [["Y", "16c", 0, 0, 0], ["Ti", "16d", 0.5, 0.5, 0.5], ["O", "8a", 0.125, 0.125, 0.125], ["O", "48f", 0.4247, 0.125, 0.125]]}}, "measured": ["Measured at 293 K: a = 10.099 Å (Chtoun et al., European Journal of Solid State and Inorganic Chemistry 34, 553, 1997; COD 4030878). The relaxed volume is 0.2% smaller. In the measured cell, the relaxed fractional coordinates put every atom within 0.05 Å of its measured place."], "notes_on_the_results": {"notes": ["Relaxed Y₂Ti₂O₇: space group Fd-3m, 22 atoms in the primitive cell, 11.68 Å³ per atom, 4.98 g/cm³", "Neighbours: Y has 8 O (2 at 2.19 and 6 at 2.47 Å, the nearest two 180° apart). Ti has 6 O at 1.96 Å [TiO₆ octahedron, angles 83 to 97°]. O1 has 4 Y at 2.19 Å. O2 has 2 Ti at 1.96 Å (131° apart) and 2 Y at 2.47 Å. The shortest Y–Y distance is 3.57 Å, Y–Ti 3.57 Å and Ti–Ti 3.57 Å.", "Formation energy: −3.583 eV per atom, from hcp Y (space group P6_3/mmc), ω-Ti (space group P6/mmm; vdW-DF3-opt2 puts this form 12 meV per atom lower than hcp Ti) and O₂ molecules.", "Magnetism: no moments survive from a start with parallel spins.", "Band gap (vdW-DF3-opt2): 2.84 eV, indirect, from X to Γ. The least direct gap is 2.85 eV, at Γ."]}, "run_times": {"this_calculation": ["VASP, vdW-DF3-opt2 single point, 2 runs (22 atoms): 79 s (3×3×3 k-mesh, spin-polarised, light settings) and 2.5 min (5×5×5 k-mesh) on 32 vCPUs.", "The learned potential PET-OMat, finite-difference Hessian to precondition DFT's relaxation (22 atoms): 9 s on 4 vCPUs (AMD EPYC).", "VASP, vdW-DF3-opt2 relaxation (22 atoms, 3×3×3 k-mesh, 3 steps): 2.0 min on 32 vCPUs (Intel Xeon).", "VASP, vdW-DF3-opt2 single point with band energies (22 atoms, 4×4×4 k-mesh, bands at 25 k-points): 3.1 min on 32 vCPUs (AMD EPYC).", "Together these used 4.8 vCPU-hours."]}}